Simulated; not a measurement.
{"formula": "BaMgSbH", "space_group": "P3m1", "property": "refractive index and optical absorption", "method": {"name": "r²SCAN+rVV10 by independent particles, moved to HSE06's gap, without excitons, local fields, phonons or spin–orbit coupling", "program": "dft", "known_error": "In our tests on 54 crystals with direct gaps over 1.2 eV, it missed the refractive index measured below the gap by 3% on average, while Abbe numbers were about a quarter too high, and absorption near the edge was often only half the measured."}, "notes": ["The onsets share the error of HSE06's gap. In our tests on 150 semiconductors to which it gave 1 to 4 eV, HSE06 missed the measured gap by 0.3 eV on average, and was up to about 1 eV too narrow in ionic ones.", "The remaining notes are on the crystal's structure and ground state.", "The gap in r²SCAN+rVV10 is typically 20 to 30% too narrow, by our tests."], "caution": "Some of these results are doubtful; see the notes after them.", "structure": {"cell": {"a": 4.75, "c": 5.181}, "sites": [["Ba", "1a", 0, 0, 0], ["Mg", "1b", "1/3", "2/3", 0.4429], ["Sb", "1c", "2/3", "1/3", 0.5404], ["H", "1b", "1/3", "2/3", 0.0746]], "relaxed_in": "r²SCAN+rVV10", "starting_structure": "a calculated one, made by putting other elements into a structure from the Materials Project or the Crystallography Open Database and relaxing it with the learned potential PET-OMat"}, "values": {"refractive_index_at_long_wavelengths": 2.8, "electronic_permittivity": 7.82, "refractive_index_at_589_nm": 3.23, "refractive_index_at_589_nm_by_polarisation": {"across c": 3.3, "along c": 3.08}, "birefringence_at_long_wavelengths": 0.147, "birefringence_at_589_nm": 0.218, "abbe_number": null, "onset_of_direct_absorption_at_1_per_μm_eV": 2.75, "onset_above_band_gap_eV": 0.49, "onset_of_direct_absorption_at_10_per_μm_eV": 2.84, "direct_absorption_at_589_nm_per_μm": 0, "efficiency_of_an_ideal_solar_cell_0.5_μm_thick_by_direct_absorption_percent": 6.3}, "ground_state": {"method": "r²SCAN+rVV10", "program": "dft", "energy_above_hull_meV_per_atom": 0, "magnetic_order": "none"}, "notes_on_the_results": {"notes": ["Every transition is moved up by 0.21 eV, which makes the least direct gap 2.74 eV, as in HSE06. The band gap in HSE06 is 2.26 eV, and without phonons nothing is absorbed between the two.", "The transition across r²SCAN+rVV10's least direct gap, at Γ, is allowed: its Kane energy 2|p|²/m is 7.91 eV, as a mean over polarisations (12 across c and 0.64 along c). That is summed over the 3 transitions within about 0.03 eV of the lowest.", "The polarisations' onsets lie close together: their spread, from where one reaches 1 per μm to where all do, is 0.04 eV.", "Up to 10 eV, the mean ε₂, smoothed by 0.1 eV, has a peak of 18 at 3.4 eV.", "The mean index rises by 0.5170 from 656 to 486 nm, for an Abbe number of 4.3, which doesn't count, since the crystal absorbs at or near those wavelengths.", "Sunlight (AM1.5G) offers 9.6 mA/cm² above the band gap of 2.26 eV, of which a film 500 nm thick on a mirror, with no reflection at its front, absorbs 3.5 by direct transitions. With only the radiative loss of a perfect absorber with that gap, a film's efficiency would be 6.3%. With so indirect a gap a real film also absorbs with a phonon's help, as silicon does, and could be far more efficient.", "Spin–orbit coupling, which is left out, narrows the least direct gap by 0.17 eV, and may move the onsets by as much."]}, "run_times": {"this_property": ["HSE06 single point with band energies (4 atoms, 5×5×5 k-mesh, bands at 5 k-points): 7 s on 16 vCPUs (AMD EPYC).", "r²SCAN+rVV10 single point with independent-particle optics (4 atoms, 180 k-points, 43 bands, k·p interpolation between the k-points): 16 s on 4 vCPUs (Intel Xeon).", "r²SCAN+rVV10 single point with independent-particle optics (4 atoms, 180 k-points, 1 k-point for the optics, 14 empty bands): 11 s on 4 vCPUs (Intel Xeon).", "Together these used 3.7 vCPU-minutes."]}}